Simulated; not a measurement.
{"fragment": "Ta(CH3NCH2)(N(CH3)2)", "formula": "TaC4H11N2", "face": "TaSi₂(10-12)", "about": "Part of a network of reactions for the thermal atomic layer deposition of TaSi2 on itself. The slab was cut from the crystal at rev-vdW-DF2's lattice (a = 4.800, c = 6.586 Å), and is 7.6 Å thick, with its lowest 52% of atoms held and Si outermost. In rev-vdW-DF2 it had the lowest surface energy of 24 endings of 6 low-index faces that aren't polar, each in its smallest cell, at chemical potentials midway between those of the film's equilibria with its two neighbouring solids. In rev-vdW-DF2's tests of this slab with Cl, CO and an adatom, a finer k-mesh than the energies' moved an energy of adsorption by up to 0.009 eV (0.6%), a wider cell (where the site was the same) by 0.01 eV (0.7%), and more held layers by 0.06 eV (3.8%), where the percentages are of those energies' mean size.", "method": "Plane-wave PAW DFT. rev-vdW-DF2 made the structures and vibrations, from starts that learned potentials proposed, and r²SCAN+rVV10, optB88-vdW and RPBE are single points on those structures. optB88-vdW is close kin to rev-vdW-DF2, so their agreement shows little, and RPBE has no dispersion, so it binds large fragments too weakly. A star marks what is adsorbed. Each fragment is alone in its cell on a clean face, where a film that grows is crowded and rough. Energies are electronic, with no zero-point energy unless they say so. The slab is Ta27Si60, with its lowest 45 atoms held, in a cell of 1.53 nm² by 25 Å, with a dipole correction. Its k-mesh is 2×2 shifted for structures and 3×3 shifted for energies, which are extrapolated from a Gaussian smearing of 0.2 eV. Each energy had a search for lower electronic states. rev-vdW-DF2's also tested for a magnet, and the other methods have spin only where it found one. Free molecules and solids were relaxed in rev-vdW-DF2 too, in cells and meshes of their own, and each method has one cutoff for them and the slab. Atoms count as bonded within 1.22 times the sum of their covalent radii plus 0.1 Å, and hollows of different stacking aren't told apart. Wavenumbers are with the slab held still, so by the reduced mass the stretch of a bond to one of its atoms is too low, by up to about half where that atom is much the lighter.", "search": "The learned potential PET-MAD relaxed 112 starts, which were made by docking it at random sites. It then tried 96 changes to the lowest. Another learned potential relaxed 144 more starts. DFT relaxed 5 of the proposed structures.", "known_errors": ["Against 9 binding energies of H, O and small molecules on Ru, Rh and Ir, derived from measurements, the mean absolute error was 0.33 eV (29% of the mean size) in rev-vdW-DF2, 0.49 (43%) in r²SCAN+rVV10, 0.33 (29%) in optB88-vdW and 0.29 (25%) in RPBE. In rev-vdW-DF2, all of them were too strong. RPBE's error is mostly that of NH₃ and two alkanes, which it binds too weakly or not at all. In rev-vdW-DF2, 7 differences between them of over 0.2 eV (0.61 on average) were 25% off, and 100% had the right sign. So rev-vdW-DF2 missed our pass mark (0.2 eV and 25%, with differences under 50% off and 85% right in sign). Trends between faces are barely tested. No measured case had a halogen, a precursor or a large ligand, or was on Mo or a compound.", "In all 26 whole reactions that were checked against tabulated enthalpies (of metal halides, carbonyls and RuO₄), all four methods put the way from the gaseous precursor to the film too far uphill, by a mean 1.6 to 1.9 eV a molecule (47% to 57% of the mean size). Their spread doesn't show this error, and how it's shared among the steps is unknown.", "A random 75 early fragments were searched again, about three times as hard and from another seed. In rev-vdW-DF2 that found a state over 0.1 eV lower (3% of a mean formation energy) in 6 of them, by at most 0.8 eV. The larger ones among them had had about 50 to 65 starts on PET-MAD, where later ones have 112."], "formation_energy_eV": {"reaction": "Ta(solid) + 4 CH4(g) + 2 NH3(g) → Ta(CH3NCH2)(N(CH3)2)* + 5.5 H2(g)", "rev-vdW-DF2": 1.94, "r²SCAN+rVV10": 2.26, "optB88-vdW": 1.84, "RPBE": 3.96, "range": "2.12 eV, 85% of their mean size (0.42 eV without RPBE)", "signs": "agree"}, "in_rev-vdW-DF2": {"bonded": "Ta to 5 Si and 2 Ta; C to 1 Si; N to 1 Ta", "bonds_to_the_slab_Å": {"Ta1–Si(s)": [2.55, 2.68, 2.7, 2.73, 3.06], "Ta1–Ta(s)": [3.08, 3.28], "C2–Si(s)": [1.92], "N5–Ta(s)": [2.25]}, "own_bonds_Å": {"Ta1–N5": 2.2, "C2–N5": 1.48, "N5–C6": 1.47, "Ta1–C10": 2.71, "Ta1–N14": 1.98, "C10–N14": 1.46, "N14–C15": 1.44}, "bader_charge_e": -0.18, "bader_charges_e": {"Ta1": 1.42, "C2": -0.35, "N5": -1.17, "C6": 0.31, "C10": 0.3, "N14": -1.13, "C15": 0.36}, "work_function_eV": {"clean": 4.94, "with_it": 3.92}, "d_band_centre_of_the_bonded_atoms_when_clean_eV": 0.62, "largest_move_of_a_slab_atom_Å": 0.44, "poses_and_their_eV_above_it_on_the_structures_mesh": [["Ta to 5 Si and 2 Ta; C to 1 Si; N to 1 Ta", 0.0], ["Ta to 5 Si and 2 Ta; C to 1 Si; N to 1 Si", 0.02], ["Ta to 4 Si and 2 Ta; C to 1 Si; N to 1 Ta", 0.09]], "structure_Å": "Ta1 0.00 0.00 0.92; C2 -1.41 2.44 1.68; H3 -1.61 3.53 1.63; H4 -1.78 2.08 2.66; N5 0.02 2.13 1.46; C6 0.86 2.58 2.58; H7 0.55 2.08 3.52; H8 0.76 3.67 2.71; H9 1.92 2.35 2.39; C10 -0.52 -0.99 3.38; H11 -0.31 -0.47 4.34; H12 -1.38 -0.46 2.90; H13 -0.88 -2.01 3.59; N14 0.64 -1.00 2.50; C15 1.76 -1.78 2.97; H16 2.58 -1.73 2.25; H17 1.47 -2.84 3.10; H18 2.12 -1.40 3.95; Si(s) -0.28 0.09 -1.62; Ta(s) 0.54 2.58 -0.67; Ta(s) -2.69 -0.91 -0.74; Si(s) 1.57 -1.50 -0.68; Si(s) 2.36 0.81 -0.06; Si(s) -1.03 -2.72 -0.05; Si(s) -2.17 1.50 0.19"}, "run_times": ["a search for a fragment's poses with the learned potential PET-MAD (105 atoms): 1,032 s on 16 vCPUs (AMD EPYC).", "relaxations with a learned potential, and not DFT (105 atoms): 34 s on one shared H100.", "rev-vdW-DF2 relaxation of a slab, 6 runs (87 to 105 atoms): 36 to 704 s each on 16 vCPUs (AMD EPYC, Intel Xeon).", "rev-vdW-DF2 single point on a slab, with a search for lower electronic states, 4 runs (87 to 105 atoms): 24 to 926 s each on 16 vCPUs (AMD EPYC, Intel Xeon).", "r²SCAN+rVV10 single point on a slab, with a search for lower electronic states, 2 runs (87 to 105 atoms): 135 to 199 s each on 16 vCPUs (AMD EPYC).", "optB88-vdW single point on a slab, with a search for lower electronic states, 2 runs (87 to 105 atoms): 43 to 92 s each on 16 vCPUs (AMD EPYC).", "RPBE single point on a slab, with a search for lower electronic states, 2 runs (87 to 105 atoms): 48 to 218 s each on 16 vCPUs (AMD EPYC, Intel Xeon).", "rev-vdW-DF2 force constants of an adsorbate by finite differences in the DFT code, 3 runs (105 atoms): 691 to 826 s each on 16 vCPUs (AMD EPYC)."]}